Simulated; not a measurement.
{"material": "amorphous Ti₄₉Ta₃₁Al₂₀ oxide", "nominal_atomic_percent": {"Al": 6.55, "O": 67.27, "Ta": 10.15, "Ti": 16.04}, "how_its_cells_were_made": "The learned potential PET-MAD-S 1.6 cooled 6 melts of about 100 atoms (starting temperature 3800 to 4200 K) at 84 to 93 K/ps, with its pressure corrected to DFT's, to 45% of their starting temperature, and then to 300 K in a few ps. VASP, in r²SCAN+rVV10 without spin, then relaxed each glass's atoms and volume at 0 K. Springs kept the hot anions from pairing. So fast a quench leaves more disorder than a real glass has, and the composition may really crystallise or unmix.", "cell": "Number 5 of 6. One cell's values scatter about the glass's.", "atoms_in_the_cell": {"Al": 6, "O": 66, "Ta": 10, "Ti": 16}, "structure": {"method": "A learned potential's quench, last relaxed in r²SCAN+rVV10 by our DFT code.", "cubic_cell_side_angstrom": 10.664, "positions_angstrom": {"Al": [[4.12, 0.03, 3.04], [6.78, 8.22, 10.4], [4.74, 3.43, 6.67], [6.5, 9.17, 2.64], [5.42, 2.64, 4.07], [4.3, 0.55, 6.63]], "O": [[4.35, 6.75, 4.54], [9.38, 3.49, 5.7], [5.0, 9.29, 3.54], [2.06, 4.96, 1.4], [4.24, 3.93, 3.8], [5.16, 1.42, 2.87], [8.06, 6.37, 6.68], [6.74, 8.85, 5.67], [5.25, 2.92, 8.26], [0.82, 1.62, 9.85], [6.22, 9.41, 0.9], [2.22, 7.12, 2.86], [7.75, 4.79, 1.68], [2.62, 6.93, 9.76], [10.28, 3.67, 0.79], [0.03, 10.64, 5.38], [2.92, 9.92, 9.62], [0.9, 7.93, 1.04], [2.73, 6.33, 7.43], [1.02, 2.33, 4.92], [2.71, 0.32, 3.94], [7.05, 4.13, 10.05], [1.36, 8.35, 4.79], [3.85, 0.22, 1.29], [3.3, 2.69, 0.11], [1.06, 9.62, 7.54], [9.58, 8.28, 4.53], [8.08, 0.84, 5.88], [5.12, 7.33, 7.01], [7.18, 7.69, 3.29], [0.52, 4.59, 7.13], [5.24, 8.31, 9.48], [9.3, 5.22, 8.8], [1.82, 5.11, 4.41], [8.88, 0.81, 0.84], [7.6, 10.39, 3.19], [3.87, 9.63, 5.98], [7.67, 3.37, 7.37], [9.15, 8.54, 1.73], [9.72, 1.41, 3.5], [8.1, 5.78, 4.26], [0.11, 7.27, 9.29], [0.36, 10.02, 2.72], [10.23, 6.38, 2.93], [4.34, 5.87, 1.7], [3.05, 3.77, 6.57], [4.86, 1.93, 5.65], [10.46, 9.94, 9.88], [9.01, 2.77, 9.44], [8.27, 8.12, 9.48], [5.82, 4.62, 6.03], [1.39, 4.51, 9.5], [5.99, 1.51, 10.38], [2.92, 1.08, 7.59], [7.08, 3.15, 4.24], [8.14, 0.45, 8.69], [3.66, 8.24, 1.11], [10.34, 1.8, 7.38], [1.48, 2.13, 2.01], [9.35, 6.3, 0.52], [8.91, 8.83, 6.98], [5.0, 5.51, 9.59], [5.53, 3.53, 1.52], [0.04, 7.08, 6.95], [6.8, 6.84, 0.81], [5.77, 0.06, 7.49]], "Ta": [[5.85, 5.13, 0.67], [9.56, 3.56, 7.68], [1.54, 3.43, 0.38], [1.1, 1.09, 3.45], [8.42, 6.48, 2.31], [3.44, 5.56, 3.48], [0.49, 8.01, 3.09], [1.7, 0.26, 8.69], [4.23, 6.86, 8.55], [7.53, 10.27, 7.09]], "Ti": [[6.78, 2.58, 9.01], [4.89, 8.35, 5.39], [8.05, 7.52, 5.16], [7.5, 4.34, 5.45], [0.22, 8.87, 6.07], [9.78, 1.56, 5.5], [9.58, 0.94, 9.89], [9.13, 10.63, 2.44], [9.15, 7.11, 7.97], [10.02, 8.24, 10.62], [4.77, 1.95, 0.94], [4.29, 9.5, 0.15], [2.44, 6.81, 0.95], [1.22, 6.02, 8.36], [8.94, 4.53, 0.01], [1.56, 3.94, 5.72]]}}, "density": {"method": "The volume that VASP's r²SCAN+rVV10 gave after the learned potential's quench.", "known_error": "It was 4% from the measured density (root mean square) in 45 oxide glasses and dense films.", "g_per_cm3": 5.19}, "thermal_conductivity": {"method": "Calculated by the harmonic theory of Allen and Feldman, in r²SCAN+rVV10 without spin, by our plane-wave PAW DFT code. That relaxed the cell's atoms again at its volume, to 0.003 eV/Å, and found its force constants by perturbation theory, at 500 eV and Γ. They were interpolated to 4×4×4 wavevectors, with the long-ranged forces of the Born charges. A mode's diffusivity sums its couplings to the others by the heat flux, and we gave that sum's delta function a Gaussian's standard deviation of 1.2 meV, which is four spacings of the lower half of the modes. The modes have Bose–Einstein statistics, and the structure is frozen at every temperature. Anharmonicity, the long free paths of sound waves, any electrons' heat and a film's interfaces are left out.", "known_error": "It usually reads low, and it failed its check on films. For about 55 bulk oxide glasses at room temperature, it gave a median 0.8 of the measured value, and 0.65 to 1.1 for eight in ten. About a quarter of those were measured as diffusivities, which we multiplied by our own heat capacities. For 19 oxide and nitride films the median was 0.8 too, but that range was 0.5 to 1.6, and it predicted the changes between one laboratory's films no better than assuming none. In–Zn and In–Ga–Zn oxides read 0.45 to 0.75, and no oxide of Hf or Zr could be checked. Other temperatures are nearly unchecked, and the cold values can be much lower still, as Si₃N₄'s was at 100 K.", "at_300_k_w_per_m_k": 0.9, "along_x_y_and_z_at_300_k_w_per_m_k": [0.836, 0.897, 0.968], "by_temperature_w_per_m_k": {"100 K": 0.413, "150 K": 0.595, "200 K": 0.729, "250 K": 0.827, "300 K": 0.9, "400 K": 0.995, "500 K": 1.05, "600 K": 1.09}}, "dielectric_response": {"method": "Perturbation theory in r²SCAN+rVV10 by our DFT code, on a shifted 2×2×2 mesh, with the ions' part from the harmonic modes at Γ. One soft mode can dominate that part in a cell.", "known_error": "These weren't themselves checked against measurements. In 356 oxide cells both constants were a median 2% above those of a method in VASP, whose static constant erred by about 25% against measured oxides. That one was 1.6 to 1.8 times too high for five of nine films with much La or Zr, and only 0.4 to 0.6 of the four highest measured constants, those of Nb₂O₅, SrTa₂O₆, LaLuO₃ and a bismuth borate.", "electronic_dielectric_constant": 4.5, "static_dielectric_constant": 22.6, "mean_born_charges_e": {"Al": 3.22, "O": -2.41, "Ta": 6.02, "Ti": 4.96}}, "run_times": ["r²SCAN+rVV10 relaxation, perturbation theory with a field and Allen–Feldman sums in our DFT code (98 atoms): 522 s on 16 vCPUs (AMD EPYC)."]}